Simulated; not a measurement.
{"formula": "BeH2Br2", "space_group": "C2/c", "property": "electric field gradients and quadrupole couplings", "method": {"name": "r²SCAN+rVV10", "program": "dft", "known_error": "In our tests on 74 crystals, 83 quadrupole couplings of various elements lay typically 10% from the measured ones, and within 25% four times in five, though small ones can be far off."}, "notes": ["The gradients are for atoms at rest. Vzz is the tensor's principal value of largest size. A coupling is the size of eQVzz/h, for the isotope's tabulated quadrupole moment Q (Stone, IAEA, INDC(NDS)-0833, 2021).", "Our tests had no ²H.", "The remaining notes are on the crystal's structure and ground state.", "The crystal's structure is within 0.1 Å of space group P4_2/mmc.", "The gap in r²SCAN+rVV10 is typically 20 to 30% too narrow, by our tests."], "values": {"sites": {"Be": {"Vzz_1e21_V_per_m2": 0.065, "asymmetry": 0.0, "isotope": "9Be", "quadrupole_coupling_size_MHz": 0.083, "highest_NQR_line_MHz": 0.042}, "H": {"Vzz_1e21_V_per_m2": 3.25, "asymmetry": 0.0, "isotope": "2H", "quadrupole_coupling_size_MHz": 0.224, "highest_NQR_line_MHz": 0.168}, "Br": {"Vzz_1e21_V_per_m2": -27.2, "asymmetry": 0.78, "Vzz_axis": "at 90° to its shortest bond (to Be)", "isotope": "79Br", "quadrupole_coupling_size_MHz": 203, "highest_NQR_line_MHz": 111}}}, "structure": {"cell": {"a": 5.033, "b": 5.032, "c": 14.566, "beta": 90.08}, "sites": [["Be", "4e", 0, 0.0009, 0.25], ["H", "8f", 0.1983, 0.3024, 0.9975], ["Br", "8f", 0.2496, 0.249, 0.6601]], "relaxed_in": "r²SCAN+rVV10", "starting_structure": "a calculated one from the Alexandria database"}, "ground_state": {"method": "r²SCAN+rVV10", "program": "dft", "energy_above_hull_meV_per_atom": 19, "magnetic_order": "none"}, "notes_on_the_results": {"notes": ["By Löwdin's projections, Br's p orbital along the axis of Vzz holds 1.89 electrons, and the two across it 1.65 each on average. These counts move charge from anions to cations, so they compare only between sites with like neighbours, and to about 0.03 electron. In our tests such counts followed large changes of a gradient, but not always those of about 10%."]}, "run_times": {"this_property": ["r²SCAN+rVV10 single point with electric field gradients (10 atoms, 256 k-points): 5 s on 16 vCPUs (Intel Xeon).", "r²SCAN+rVV10 single point (10 atoms, 256 k-points): 6 s on 16 vCPUs (Intel Xeon).", "Together these used 2.9 vCPU-minutes."]}}